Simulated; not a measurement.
{"material": "amorphous SiO₂/largely crystalline HfO₂ with an oxide layer of 75% Ce and 25% Al", "family": "dipole layers between amorphous silica and largely crystalline hafnia", "design": {"dopant": "Al", "codopant": "Ce", "share": 75}, "added_cations_1e14_per_cm2": {"Al": 1.81, "Ce": 5.44}, "method": "Learned potentials made this structure. NEP89 quenched the two films, and PET-MAD relaxed them, and then, with every mass set to 25 u, melted the middle of the stack at 5000 K, held it at 3200 K for 4.5 ps, cooled it to 1400 K in 9 ps and then to 100 K, and relaxed it. r²SCAN at 500 eV (PAW, Γ point, dipole correction) then relaxed it for up to 12 steps, towards 0.12 eV/Å. Atoms tagged 0 stayed where the potentials put them, and those tagged 2 moved as one body. The undoped stacks' and crystalline oxides' values were calculated beforehand in the DFT code, with the same PAW files. A threshold shift is the vacuum step of a blank, which is the same stack with a layer of HfO₂, less this stack's.", "check_against_measurements": "This method missed its check: for six elements, differences between mean shifts were 0.32 V off, where 0.25 was allowed and predicting no change gives 0.44. That supports a large change's direction, and not its size. The other quantities are unchecked. Measured with Al alone, in other stacks: +40 mV for each 10¹⁴/cm² (Suarez-Segovia et al., IEEE Electron Device Letters), and +0.12 V for 0.56 nm of its oxide (Zheng et al., IEEE Transactions on Electron Devices, 2022). No measured shift was compared for Ce.", "limits": "There is no silicon channel, gate metal or fixed charge, and the layer was put at the interface by hand. The potentials have no explicit long-range electrostatics. PET-MAD's energies favour large dipoles more than r²SCAN's do, so it probably exaggerates differences between layers. The slab's free faces can set its gap. The melt's height is fixed by an assumed volume for each oxide, which the added thickness mostly repeats.", "note": "This is one small glass. Its step scatters from glass to glass by 0.6 to 1.2 V, depending on the layer, so only the mean of many is a prediction. A state's shares are as the DFT code divides it among the atoms, and another division would give other shares.", "zero_of_the_shifts": "The blank only adds HfO₂ to HfO₂, which should shift nothing, yet its vacuum step lies 0.26 ± 0.05 V from that of the stack with no layer, for an unknown cause. So the zero of these shifts is unsure by about that much, and those from the blank were mostly more negative than the measured ones.", "threshold_shift_of_all_cells_V": {"mean": -0.369, "standard_error": 0.062, "cells": 121, "mean_from_the_stack_with_no_layer": -0.102}, "r2SCAN": {"vacuum_step_hafnia_less_silica_eV": 0.269, "slab_gap_eV": 0.697, "highest_filled_state_shares": {"O": 0.93, "Si": 0.0, "Hf": 0.03, "Ce": 0.04, "Al": 0.0}, "lowest_empty_state_shares": {"O": 0.04, "Si": 0.0, "Hf": 0.0, "Ce": 0.96, "Al": 0.0}, "threshold_shift_V": -0.723, "largest_force_left_eV_per_angstrom": 0.098, "dopants": {"Al": {"effective_coordination_number": 4.41, "oxygen_bond_angstrom": 1.799, "share_of_its_oxygens_on_Si": 0.33, "share_of_its_oxygens_on_Hf": 0.56}, "Ce": {"effective_coordination_number": 5.35, "oxygen_bond_angstrom": 2.241, "share_of_its_oxygens_on_Si": 0.41, "share_of_its_oxygens_on_Hf": 0.62}}, "Si_O_Si_bridges": 40, "oxygens_on_one_Si": 17, "O_O_bonds": 0}, "structure_from_the_learned_potentials": {"cell_angstrom": [10.5, 10.5, 30.0], "elements": "O O Si Si Si O O O Si O O Si O O Si O Si O Si Si O O O O O Si O Si O O O O Si O Si Si O O Si O O O O Si O O O O O O Si O O Si O O O O O O Si O Si O Si Si O O O Si Si O O O O O O O Hf O O Hf O Hf O Hf Hf O Hf O Hf Hf O O Hf O O O Hf O O O O O O Hf O O Hf O O Hf O O Hf O Hf O Hf O Hf Hf Hf O Hf O Hf O O O Hf O O O O O O O O O Hf O O Hf Ce O O Ce O O Ce O O O Ce Ce Ce O O O O Al O O Al O O", "tags": "11100011100110011011101000011110000000100010011110101111001111101011100022111121112122111221121122212221122111211111211112212211121212112211111211111111111111111111111", "positions_angstrom": [[3.53, 0.48, 10.946], [5.474, 6.284, 14.854], [0.766, 5.895, 11.36], [5.177, 0.056, 7.222], [10.236, 8.836, 7.608], [8.065, 0.122, 8.921], [3.301, 4.794, 9.676], [1.318, 10.017, 10.775], [6.176, 3.172, 12.349], [1.141, 4.42, 8.001], [4.697, 5.555, 6.041], [4.656, 3.906, 9.548], [6.88, 10.45, 11.254], [2.021, 5.082, 5.637], [1.091, 3.98, 6.435], [1.031, 7.159, 12.302], [6.018, 0.047, 17.382], [6.965, 6.523, 7.185], [10.368, 10.439, 10.253], [7.199, 7.357, 10.733], [1.174, 6.31, 9.826], [5.476, 10.496, 8.785], [8.086, 6.538, 9.642], [4.266, 1.364, 6.823], [8.49, 2.088, 7.192], [3.159, 6.142, 6.167], [2.283, 10.496, 5.851], [6.708, 10.032, 9.699], [5.316, 8.934, 17.169], [2.022, 2.496, 10.737], [1.754, 7.554, 14.727], [9.384, 10.019, 6.812], [2.674, 8.983, 6.365], [4.204, 9.258, 6.942], [2.622, 1.268, 6.835], [8.585, 3.684, 6.848], [8.774, 4.814, 8.029], [2.877, 6.382, 7.754], [2.942, 1.522, 9.809], [6.706, 0.15, 6.616], [2.934, 7.616, 5.483], [1.292, 8.655, 7.197], [8.123, 8.173, 11.801], [8.154, 0.487, 7.343], [1.854, 2.555, 6.257], [9.434, 10.421, 11.597], [4.121, 2.431, 9.162], [3.075, 6.059, 16.653], [10.163, 1.477, 9.74], [9.471, 7.399, 7.415], [5.413, 1.242, 14.657], [7.084, 4.106, 6.258], [6.14, 6.559, 11.612], [1.699, 3.151, 12.218], [4.059, 0.406, 14.558], [2.915, 8.211, 20.773], [10.009, 3.853, 6.002], [5.543, 4.683, 8.405], [2.984, 8.844, 12.56], [9.804, 5.22, 11.238], [8.08, 9.751, 12.164], [5.16, 2.616, 15.51], [2.416, 10.222, 11.932], [2.164, 1.002, 8.395], [2.354, 7.488, 13.231], [2.068, 5.464, 8.818], [5.047, 4.617, 17.134], [3.56, 6.387, 13.151], [6.396, 0.313, 15.676], [8.352, 6.4, 8.047], [6.032, 5.204, 6.931], [10.206, 9.215, 9.188], [9.378, 3.415, 22.872], [1.872, 10.276, 22.253], [10.022, 1.881, 20.986], [0.222, 2.772, 15.141], [0.095, 2.762, 12.376], [4.428, 0.578, 17.84], [3.314, 8.676, 22.702], [9.928, 0.215, 15.611], [6.88, 2.04, 21.792], [1.247, 7.156, 16.618], [9.956, 8.76, 24.517], [5.768, 3.776, 21.355], [1.902, 1.681, 24.178], [3.083, 1.64, 22.515], [8.967, 8.712, 19.07], [5.039, 5.786, 21.606], [6.623, 3.2, 16.878], [4.132, 3.458, 22.668], [8.689, 1.497, 22.668], [0.618, 0.205, 20.541], [9.937, 6.852, 19.031], [6.813, 4.832, 23.413], [5.917, 0.027, 21.582], [10.016, 3.694, 18.738], [9.768, 7.11, 22.631], [7.215, 7.823, 24.443], [5.94, 6.696, 23.492], [2.078, 1.946, 20.735], [9.883, 10.251, 22.377], [1.507, 3.632, 22.379], [1.983, 8.728, 24.332], [7.738, 9.149, 20.736], [1.263, 1.347, 17.11], [0.629, 7.002, 24.092], [1.726, 6.892, 22.393], [4.652, 3.705, 19.615], [6.081, 7.532, 20.459], [2.37, 0.062, 19.376], [1.895, 5.107, 24.401], [3.531, 5.254, 18.608], [5.571, 3.546, 10.852], [10.07, 10.492, 18.774], [0.691, 3.462, 17.019], [8.044, 10.092, 13.73], [8.722, 5.32, 22.633], [7.551, 9.767, 17.661], [0.802, 3.56, 20.398], [2.139, 3.49, 18.66], [1.063, 6.95, 20.415], [3.026, 5.252, 22.693], [0.514, 3.464, 24.073], [0.112, 8.733, 20.437], [8.385, 8.619, 23.038], [9.898, 1.499, 24.36], [3.506, 1.838, 19.168], [10.165, 5.205, 20.937], [4.582, 1.438, 20.812], [7.382, 10.413, 23.036], [8.309, 9.446, 15.775], [9.919, 5.29, 24.413], [7.67, 7.614, 15.623], [5.399, 8.468, 22.255], [7.426, 6.96, 22.01], [2.045, 6.915, 18.63], [3.944, 6.843, 23.753], [4.31, 0.1, 22.94], [1.842, 9.171, 17.042], [7.653, 4.808, 17.539], [8.71, 5.26, 19.17], [2.383, 5.189, 20.559], [7.551, 4.633, 20.706], [0.69, 10.349, 23.966], [2.194, 1.288, 15.07], [7.8, 3.062, 12.124], [9.847, 8.596, 16.99], [6.211, 6.802, 16.841], [5.33, 9.384, 19.926], [6.606, 1.572, 17.945], [3.822, 4.617, 15.101], [4.806, 6.784, 18.963], [1.738, 4.739, 11.924], [2.683, 2.962, 13.48], [9.359, 3.272, 10.579], [9.185, 1.891, 14.1], [3.506, 8.922, 18.603], [1.666, 0.521, 13.124], [0.378, 5.371, 16.613], [2.565, 3.355, 16.136], [7.453, 7.116, 18.971], [5.322, 6.127, 13.068], [5.549, 4.363, 13.241], [6.525, 8.436, 9.714], [0.371, 10.251, 17.173], [7.922, 2.803, 15.399], [5.915, 1.763, 13.187]]}, "structure_after_r2SCAN": {"cell_angstrom": [10.5, 10.5, 30.0], "elements": "O O Si Si Si O O O Si O O Si O O Si O Si O Si Si O O O O O Si O Si O O O O Si O Si Si O O Si O O O O Si O O O O O O Si O O Si O O O O O O Si O Si O Si Si O O O Si Si O O O O O O O Hf O O Hf O Hf O Hf Hf O Hf O Hf Hf O O Hf O O O Hf O O O O O O Hf O O Hf O O Hf O O Hf O Hf O Hf O Hf Hf Hf O Hf O Hf O O O Hf O O O O O O O O O Hf O O Hf Ce O O Ce O O Ce O O O Ce Ce Ce O O O O Al O O Al O O", "tags": "11100011100110011011101000011110000000100010011110101111001111101011100022111121112122111221121122212221122111211111211112212211121212112211111211111111111111111111111", "positions_angstrom": [[3.559, 0.632, 10.935], [5.479, 6.546, 14.704], [0.737, 5.988, 11.32], [5.177, 0.056, 7.222], [10.236, 8.836, 7.608], [8.065, 0.122, 8.921], [3.296, 4.846, 9.702], [1.354, 10.168, 10.694], [6.21, 3.332, 12.284], [1.141, 4.42, 8.001], [4.697, 5.555, 6.041], [4.631, 3.945, 9.53], [6.862, 10.48, 11.23], [2.021, 5.082, 5.637], [1.091, 3.98, 6.435], [1.038, 7.286, 12.196], [6.086, 0.351, 17.278], [6.965, 6.523, 7.185], [10.382, 10.503, 10.178], [7.264, 7.416, 10.689], [1.122, 6.326, 9.764], [5.476, 10.496, 8.785], [8.138, 6.547, 9.636], [4.266, 1.364, 6.823], [8.49, 2.088, 7.192], [3.159, 6.142, 6.167], [2.283, 10.496, 5.851], [6.711, 10.046, 9.683], [5.384, 9.263, 16.996], [1.98, 2.604, 10.638], [1.8, 7.761, 14.587], [9.384, 10.019, 6.812], [2.674, 8.983, 6.365], [4.204, 9.258, 6.942], [2.622, 1.268, 6.835], [8.585, 3.684, 6.848], [8.774, 4.814, 8.029], [2.877, 6.382, 7.754], [2.926, 1.596, 9.771], [6.706, 0.15, 6.616], [2.934, 7.616, 5.483], [1.292, 8.655, 7.197], [8.181, 8.252, 11.747], [8.154, 0.487, 7.343], [1.854, 2.555, 6.257], [9.44, 10.523, 11.502], [4.086, 2.498, 9.085], [3.07, 6.311, 16.511], [10.156, 1.532, 9.615], [9.471, 7.399, 7.415], [5.462, 1.47, 14.583], [7.084, 4.106, 6.258], [6.174, 6.634, 11.522], [1.715, 3.239, 12.139], [4.144, 0.586, 14.462], [3.037, 8.62, 20.555], [10.009, 3.853, 6.002], [5.543, 4.683, 8.405], [3.026, 8.964, 12.426], [9.776, 5.3, 11.244], [8.113, 9.835, 12.102], [5.169, 2.849, 15.409], [2.434, 10.358, 11.88], [2.164, 1.002, 8.395], [2.374, 7.632, 13.098], [2.068, 5.464, 8.818], [5.067, 4.924, 16.954], [3.558, 6.51, 12.994], [6.514, 0.623, 15.571], [8.352, 6.4, 8.047], [6.032, 5.204, 6.931], [10.206, 9.215, 9.188], [9.467, 3.829, 22.656], [1.962, 10.69, 22.037], [10.116, 2.286, 20.764], [0.206, 3.078, 14.983], [0.106, 2.824, 12.279], [4.473, 0.943, 17.62], [3.404, 9.09, 22.486], [9.921, 0.534, 15.475], [6.964, 2.445, 21.57], [1.24, 7.484, 16.483], [10.046, 9.174, 24.301], [5.869, 4.174, 21.175], [1.992, 2.095, 23.962], [3.173, 2.053, 22.299], [9.016, 9.064, 18.936], [5.128, 6.207, 21.384], [6.626, 3.502, 16.772], [4.221, 3.872, 22.452], [8.779, 1.911, 22.452], [0.696, 0.596, 20.336], [10.018, 7.216, 18.82], [6.903, 5.246, 23.197], [6.013, 0.422, 21.366], [10.072, 4.069, 18.538], [9.858, 7.524, 22.415], [7.305, 8.236, 24.227], [6.029, 7.11, 23.276], [2.169, 2.357, 20.521], [9.972, 10.665, 22.161], [1.597, 4.045, 22.163], [2.073, 9.141, 24.116], [7.827, 9.552, 20.556], [1.227, 1.69, 16.956], [0.719, 7.416, 23.876], [1.816, 7.305, 22.177], [4.731, 4.09, 19.427], [6.121, 7.906, 20.258], [2.414, 0.47, 19.14], [1.985, 5.521, 24.185], [3.568, 5.624, 18.463], [5.548, 3.579, 10.809], [10.097, 10.84, 18.597], [0.731, 3.811, 16.827], [8.086, 10.232, 13.641], [8.812, 5.733, 22.417], [7.621, 10.069, 17.542], [0.864, 3.939, 20.197], [2.196, 3.875, 18.446], [1.117, 7.332, 20.222], [3.116, 5.666, 22.477], [0.604, 3.878, 23.857], [0.206, 9.114, 20.252], [8.475, 9.033, 22.822], [9.988, 1.913, 24.144], [3.589, 2.224, 18.977], [10.25, 5.604, 20.726], [4.66, 1.817, 20.593], [7.472, 10.826, 22.82], [8.346, 9.686, 15.663], [10.008, 5.704, 24.197], [7.731, 7.859, 15.504], [5.489, 8.881, 22.039], [7.51, 7.37, 21.79], [2.105, 7.343, 18.424], [4.034, 7.257, 23.537], [4.4, 0.514, 22.724], [1.889, 9.573, 16.762], [7.636, 5.141, 17.399], [8.77, 5.627, 18.969], [2.467, 5.602, 20.338], [7.643, 5.018, 20.51], [0.78, 10.763, 23.75], [2.267, 1.448, 15.016], [7.828, 3.235, 11.994], [9.923, 8.9, 16.817], [6.24, 7.09, 16.707], [5.446, 9.789, 19.678], [6.666, 1.88, 17.851], [3.837, 4.872, 14.996], [4.87, 7.142, 18.748], [1.697, 4.832, 11.885], [2.741, 3.054, 13.346], [9.43, 3.35, 10.518], [9.161, 2.141, 14.055], [3.548, 9.306, 18.395], [1.678, 0.627, 13.074], [0.372, 5.708, 16.385], [2.585, 3.563, 15.95], [7.52, 7.472, 18.796], [5.328, 6.282, 12.961], [5.592, 4.532, 13.154], [6.588, 8.454, 9.643], [0.386, 10.576, 17.016], [7.902, 3.178, 15.279], [6.015, 1.933, 13.118]]}, "run_times": ["melt and quench of 2 cells with the learned potential PET-MAD, 64 runs (167 atoms): 2,063 to 5,557 s each on 4 vCPUs (AMD EPYC, Intel Xeon).", "r²SCAN relaxation, 128 runs (167 atoms): 404 to 10,695 s each on 16 vCPUs (AMD EPYC, Intel Xeon).", "HSE06 single point, 3 runs (167 atoms): 471 to 1,102 s each on 16 vCPUs (AMD EPYC, Intel Xeon)."]}